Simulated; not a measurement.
{"property": "hyperfine couplings of a paramagnetic defect, as ESR and ENDOR would see them", "host": "bixbyite In₂O₃", "formula": "In2O3", "defect": "vanadium (V, which isn't a vacancy) on a site of In", "symbol": "V_In", "charge": 0, "spin_S": "1", "lies_on": "site 2 of In's 2 kinds (6 O at a mean 2.19 Å in the crystal)", "method": "Every coupling is calculated by DFT, and not measured, in the plane-wave PAW program VASP 6.6.1 (a patched build), with the tensors as in Szász, Hornos, Marsman and Gali (Phys. Rev. B 88, 075202). Each is under its method's name: the screened hybrid HSE06; DD-PBE0, an unscreened hybrid with a share of 1/ε∞ = 0.232 of exact exchange (with ε∞ from r²SCAN in our DFT code); the meta-GGA r²SCAN; or the GGA PBEsol. With less exact exchange a trapped carrier tends to spread further. The cell has 160 sites, on r²SCAN's lattice from our DFT code, with one mean-value k-point, a cutoff of 400 eV and the PAW files In_d, O and V_pv. The starting structure and the spin came from an earlier search over sites, shapes and spins, in r²SCAN and HSE06 in our DFT code. HSE06 relaxed it at that spin, aiming at forces under 0.05 eV/Å. Each method was then made self-consistent at that one structure and spin, from HSE06's orbitals. To show the one k-point's error, which is probably smaller in the hybrids, PBEsol was also run on a 2×2×2 Monkhorst–Pack mesh. The contact term includes VASP's perturbative term for the core's polarisation at O and V, which VASP finds with a GGA's potential in every method. It leaves out the frozen core's polarisation at In. No zero-field splitting is given, since this method can't give one for spins on heavier atoms or on separate anions. The calculation is scalar-relativistic, with no spin–orbit coupling, and so has no g shift and no orbital term. It has no vibrations either. Nuclear spins, moments and abundances are from EasySpin's table, after Stone (IAEA INDC(NDS)-0658 and 0650). For V the quadrupole moment is from Stone's later table (INDC(NDS)-0833).", "lab_check": "For transition-metal guests' own nuclei, the method missed its check against 28 measured couplings: HSE06's median error in a coupling's size was 39%, with 8 within 30%. DD-PBE0's was 39%, r²SCAN's 51% and PBEsol's 48%. Even the 16 d³ and d⁵ ions of V to Fe, which have little orbital moment, were all too small in size in HSE06, by 30 to 57%. The 5 d⁷ and d⁸ ions of Co, Ni and Cu, whose orbital term is left out, were all too large, by 15 to 216%. For nuclei other than transition-metal guests' own, the method passed its check against 73 measured couplings of 45 centres: HSE06's median error in a coupling's size was 7%, with 65 within 30%. DD-PBE0's was 7%, r²SCAN's 10% and PBEsol's 19%. HSE06's median error in 16 measured quadrupole couplings' sizes was 8%, and 58 of 71 centres had the point group of their source's model. Signs weren't checked, and many of the measured values were read from abstracts or from others' tables. Another 8 measured centres have no finished calculation.", "known_error": "In tests in HSE06 on a few centres, the largest coupling of the atom with the most spin changed by up to 7% in a cell twice as large (5 centres, in SiC, AlN, Si₃N₄ and HfO₂), by up to 3% with a higher cutoff and finer grids (9 centres), and by under 1% when relaxed further (10). In the first two of those tests, weaker couplings changed by up to 11% and 6%. All of those were at the Γ point. For five more centres in smaller cells of InGaZnO₄, In₂O₃ and ZnO, three of them at a mean-value point, the higher cutoff and finer grids changed none by over 4%. In narrower gaps the spin reaches further, and the errors are larger: for Se⁺ in Si, in PBEsol, 512 sites on a mesh changed the nearest Si's coupling by about 20%, and a weaker one by over a factor of two. Each PAW file was tested on a few small radicals or free ions, against all-electron X2C in PySCF in the same functional, with the coupling's operator by our own code. Each isotope below has VASP's error in a for the worst test with s-like spin, and for the worst with pure p or d spin, whose a comes from polarisation alone, where there was such a test. Those errors are percentages of the all-electron HSE06 value, and a positive one lies on the side away from zero. With p or d spin, much of r²SCAN's and PBEsol's difference from HSE06 in a is this error in the core's treatment, so b and the atoms' spins compare the functionals more fairly. The field gradients weren't tested in that way. Quadrupole couplings of B, Zn, Ga, Ge and In may be somewhat off. Searching 47 defects again, with three times the random moves, found a state that was over 0.1 eV lower at 5 of their 154 stable charges (3%), all in oxides.", "definitions": "Couplings are for H = S·A·I, with the state's whole spin S, and include the sign of the isotope's magnetic moment. The isotropic part a is the contact term. The axial part b is half of the dipolar principal value of largest size, so an axial tensor has a + 2b along its axis and a − b across it. At g = 2, 28.0 MHz splits a line by 1 mT. Vzz is the electric field gradient's principal value of largest size, and η is |Vxx − Vyy|/|Vzz|. In the methods other than HSE06, b and Vzz are from the principal values whose axes lie nearest to HSE06's. An atom's spin is the net spin, in electrons, of all the space that is nearer to it than to any other atom, so a vacancy's is shared among its neighbours. The parts by angular momentum are those within its PAW sphere, which misses much of a diffuse orbital and can take in some of a neighbour's. Places are in Å from the defect's middle. They and the axes are in the Cartesian frame of the primitive cell below. A small v is a vacancy.", "notes": ["In PBEsol on the mesh a level is partly filled, or a filled one lies above an empty one, so there the state isn't a gapped ground state at this spin.", "Spin lies in the d shell of V. Except in high-spin d⁵ and octahedral d³, the missing orbital term can change its couplings by up to a factor of three, or even their sign."], "structure_in_HSE06": {"in_words": "One V lies on a 6-fold site of In, with 6 O at 2.02 to 2.15 Å.", "atoms_as_element_x_y_z_spin": ["V 0.00 0.00 0.00 1.89", "O 1.46 0.92 -1.06 0.02", "O 1.46 -0.92 1.06 0.02", "O -0.71 -1.27 -1.47 0.01", "O -0.71 1.27 1.47 0.01", "O -1.20 1.36 -1.16 0.01", "O -1.20 -1.36 1.16 0.01"]}, "spin_on_all_atoms_by_element": {"HSE06": {"In": 0.03, "O": 0.08, "V": 1.89}, "DD-PBE0": {"In": 0.03, "O": 0.08, "V": 1.89}, "r²SCAN": {"In": 0.04, "O": 0.09, "V": 1.87}, "PBEsol": {"In": 0.16, "O": 0.24, "V": 1.6}, "PBEsol on the mesh": {"In": 0.17, "O": 0.23, "V": 1.59}}, "isotopes": {"⁵¹V": {"I": "7/2", "γ/2π_MHz/T": 11.213, "Q_barn": -0.052, "natural_abundance_percent": 99.75, "tests_on_radicals": {"with pure d spin": {"all_electron_a_in_HSE06_MHz": -278, "VASP's_error_percent": {"HSE06": 1, "PBEsol": 5}}}}, "¹¹⁵In": {"I": "9/2", "γ/2π_MHz/T": 9.386, "Q_barn": 0.77, "natural_abundance_percent": 95.71, "tests_on_radicals": {"with s-like spin": {"all_electron_a_in_HSE06_MHz": 3007, "VASP's_error_percent": {"HSE06": -3, "r²SCAN": 0, "PBEsol": 1}}, "with pure p spin": {"all_electron_a_in_HSE06_MHz": -489, "VASP's_error_percent": {"HSE06": -3, "r²SCAN": 2, "PBEsol": -2}}, "VASP's_error_in_b_in_HSE06_percent": 0}}, "¹⁷O": {"I": "5/2", "γ/2π_MHz/T": -5.774, "Q_barn": -0.0256, "natural_abundance_percent": 0.038, "tests_on_radicals": {"with s-like spin": {"all_electron_a_in_HSE06_MHz": -275, "VASP's_error_percent": {"HSE06": 3, "r²SCAN": 15, "PBEsol": 6}}, "with pure p spin": {"all_electron_a_in_HSE06_MHz": -58.8, "VASP's_error_percent": {"HSE06": 5, "r²SCAN": 69, "PBEsol": 19}}, "VASP's_error_in_b_in_HSE06_percent": 2}}}, "about_the_shells": "No symmetry was imposed on the runs. The approximate point group has those of the crystal's operations that keep the nearby atoms within 0.07 Å (0.2 Å in a flexible network, if its bonds match), and the main spins and their couplings within 15%, in HSE06 or on a mesh if one was run. Spins and tensors are averaged over it, since the supercell and its k-point often have less symmetry than the defect. Where they split like nuclei by more than that, the group found is too low. A shell is the nuclei of one element that lie about as far from the defect's middle and whose principal values match within about 5% of the largest, by symmetry or by chance. Its values are their mean, and its place, neighbours and axis are those of one of them. Only the defect's own atoms, those with the most spin and the most strongly coupled are given, and none that lies nearly as close to the defect's image in the next cell. The values are for one frozen structure, whose spin can be gathered on fewer atoms than ESR finds. A real centre that hops or tunnels between like distortions shows their average, and one on another of the host's sites may differ.", "approximate_point_group": "C2", "shells": [{"nucleus": "⁵¹V", "count": 1, "role": "the defect's own and the one with the most spin in HSE06", "place_Å": "0.00 0.00 0.00", "neighbours": "6 O at 2.02 to 2.15 Å", "spin_on_each_atom": {"HSE06": 1.893, "DD-PBE0": 1.889, "r²SCAN": 1.867, "PBEsol": 1.601, "PBEsol on the mesh": 1.594}, "spin_in_its_sphere_in_HSE06": {"s": 0.012, "p": 0.014, "d": 1.84}, "isotropic_a_MHz": {"HSE06": -130, "DD-PBE0": -130, "PBEsol": -90.8, "PBEsol on the mesh": -87.5}, "core's_part_of_a_in_HSE06_MHz": -241, "axial_b_MHz": {"HSE06": 19.9, "DD-PBE0": 20.0, "r²SCAN": 17.9, "PBEsol": 19.5, "PBEsol on the mesh": 20.4}, "principal_values_in_HSE06_MHz": [-163, -137, -90.2], "axis_of_b_in_HSE06": "0.00 0.73 -0.68", "quadrupole_coupling_eQVzz/h_MHz": {"HSE06": 7.91, "DD-PBE0": 7.89, "r²SCAN": 7.36, "PBEsol": 7.76, "PBEsol on the mesh": 7.64}, "η_in_HSE06": 0.64}, {"nucleus": "¹¹⁵In", "count": 2, "caution": "Some of these results are doubtful; see the notes after them.", "place_Å": "0.32 2.17 -2.51", "from_the_nearest_atom_with_the_most_spin_Å": 3.33, "neighbours": "6 O at 2.14 to 2.23 Å", "spin_on_each_atom": {"HSE06": 0.005, "DD-PBE0": 0.005, "r²SCAN": 0.006, "PBEsol": 0.004, "PBEsol on the mesh": 0.008}, "spin_in_its_sphere_in_HSE06": {"s": 0.004, "p": 0.002}, "isotropic_a_MHz": {"HSE06": 59.7, "DD-PBE0": 61.6, "r²SCAN": 83.6, "PBEsol": 55.5, "PBEsol on the mesh": 116}, "axial_b_MHz": {"HSE06": 1.21, "DD-PBE0": 1.22, "r²SCAN": 1.16, "PBEsol": 0.91, "PBEsol on the mesh": 1.04}, "principal_values_in_HSE06_MHz": [62.1, 58.5, 58.4], "axis_of_b_in_HSE06": "-0.02 -0.56 0.83", "quadrupole_coupling_eQVzz/h_MHz": {"HSE06": 96.0, "DD-PBE0": 95.9, "r²SCAN": 92.0, "PBEsol": 94.8, "PBEsol on the mesh": 95.2}, "η_in_HSE06": 0.93, "notes_on_the_results": {"caution": ["Between the one k-point and the mesh, PBEsol differs by over a third in this shell's largest hyperfine coupling, so every method is rough there."]}}, {"nucleus": "¹¹⁵In", "count": 2, "place_Å": "-2.19 0.00 2.52", "from_the_nearest_atom_with_the_most_spin_Å": 3.34, "neighbours": "6 O at 2.16 to 2.21 Å", "spin_on_each_atom": {"HSE06": 0.004, "DD-PBE0": 0.004, "r²SCAN": 0.006, "PBEsol": 0.011, "PBEsol on the mesh": 0.009}, "spin_in_its_sphere_in_HSE06": {"s": 0.004, "p": 0.001}, "isotropic_a_MHz": {"HSE06": 52.8, "DD-PBE0": 54.5, "r²SCAN": 84.2, "PBEsol": 151, "PBEsol on the mesh": 122}, "axial_b_MHz": {"HSE06": 0.88, "DD-PBE0": 0.89, "r²SCAN": 0.85, "PBEsol": 0.88, "PBEsol on the mesh": 0.84}, "principal_values_in_HSE06_MHz": [54.5, 51.9, 51.8], "axis_of_b_in_HSE06": "0.75 0.06 -0.65", "quadrupole_coupling_eQVzz/h_MHz": {"HSE06": 166, "DD-PBE0": 166, "r²SCAN": 156, "PBEsol": 161, "PBEsol on the mesh": 161}, "η_in_HSE06": 0.23}, {"nucleus": "¹¹⁵In", "count": 2, "place_Å": "-2.19 2.52 0.33", "from_the_nearest_atom_with_the_most_spin_Å": 3.35, "neighbours": "6 O at 2.12 to 2.25 Å", "spin_on_each_atom": {"HSE06": 0.003, "DD-PBE0": 0.003, "r²SCAN": 0.004, "PBEsol": 0.008, "PBEsol on the mesh": 0.006}, "spin_in_its_sphere_in_HSE06": {"s": 0.003, "p": 0.001}, "isotropic_a_MHz": {"HSE06": 42.8, "DD-PBE0": 44.0, "r²SCAN": 62.7, "PBEsol": 109, "PBEsol on the mesh": 78.7}, "axial_b_MHz": {"HSE06": 0.82, "DD-PBE0": 0.82, "r²SCAN": 0.77, "PBEsol": 0.78, "PBEsol on the mesh": 0.71}, "principal_values_in_HSE06_MHz": [44.5, 42.1, 42.0], "axis_of_b_in_HSE06": "0.75 -0.67 -0.04", "quadrupole_coupling_eQVzz/h_MHz": {"HSE06": -107, "DD-PBE0": -107, "r²SCAN": -101, "PBEsol": -100, "PBEsol on the mesh": -99.9}, "η_in_HSE06": 0.85}, {"nucleus": "¹¹⁵In", "count": 2, "place_Å": "2.85 2.52 -0.34", "from_the_nearest_atom_with_the_most_spin_Å": 3.82, "neighbours": "6 O at 2.13 to 2.24 Å", "spin_on_each_atom": {"HSE06": 0.001, "DD-PBE0": 0.001, "r²SCAN": 0.002, "PBEsol": 0.003, "PBEsol on the mesh": 0.004}, "spin_in_its_sphere_in_HSE06": {"s": 0.001, "p": 0.001}, "isotropic_a_MHz": {"HSE06": 13.5, "DD-PBE0": 13.9, "r²SCAN": 19.7, "PBEsol": 39.7, "PBEsol on the mesh": 43.6}, "axial_b_MHz": {"HSE06": 0.59, "DD-PBE0": 0.59, "r²SCAN": 0.59, "PBEsol": 0.55, "PBEsol on the mesh": 0.54}, "principal_values_in_HSE06_MHz": [14.7, 13.0, 12.9], "axis_of_b_in_HSE06": "0.71 0.70 0.08", "quadrupole_coupling_eQVzz/h_MHz": {"HSE06": 140, "DD-PBE0": 140, "r²SCAN": 136, "PBEsol": 146, "PBEsol on the mesh": 146}, "η_in_HSE06": 0.77}, {"nucleus": "¹¹⁵In", "count": 2, "place_Å": "2.84 0.01 2.52", "from_the_nearest_atom_with_the_most_spin_Å": 3.8, "neighbours": "6 O at 2.18 to 2.22 Å", "spin_on_each_atom": {"HSE06": 0.001, "DD-PBE0": 0.001, "r²SCAN": 0.001, "PBEsol": 0.004, "PBEsol on the mesh": 0.003}, "spin_in_its_sphere_in_HSE06": {"s": 0.001}, "isotropic_a_MHz": {"HSE06": 8.14, "DD-PBE0": 8.44, "r²SCAN": 14.2, "PBEsol": 50.9, "PBEsol on the mesh": 43.9}, "axial_b_MHz": {"HSE06": 0.46, "DD-PBE0": 0.47, "r²SCAN": 0.49, "PBEsol": 0.44, "PBEsol on the mesh": 0.45}, "principal_values_in_HSE06_MHz": [9.06, 7.78, 7.56], "axis_of_b_in_HSE06": "0.77 -0.02 0.63", "quadrupole_coupling_eQVzz/h_MHz": {"HSE06": 149, "DD-PBE0": 149, "r²SCAN": 140, "PBEsol": 146, "PBEsol on the mesh": 145}, "η_in_HSE06": 0.3}, {"nucleus": "¹⁷O", "count": 2, "place_Å": "-0.71 -1.27 -1.47", "from_the_nearest_atom_with_the_most_spin_Å": 2.07, "neighbours": "1 V at 2.07 Å and 3 In at 2.17 to 2.25 Å", "spin_on_each_atom": {"HSE06": 0.007, "DD-PBE0": 0.008, "r²SCAN": 0.006, "PBEsol": 0.003, "PBEsol on the mesh": 0.002}, "spin_in_its_sphere_in_HSE06": {"s": -0.001, "p": -0.01}, "isotropic_a_MHz": {"HSE06": 2.17, "DD-PBE0": 2.07, "r²SCAN": 0.36, "PBEsol": -2.41, "PBEsol on the mesh": -0.77}, "core's_part_of_a_in_HSE06_MHz": -0.77, "axial_b_MHz": {"HSE06": 1.09, "DD-PBE0": 1.08, "r²SCAN": 1.16, "PBEsol": 1.48, "PBEsol on the mesh": 1.44}, "principal_values_in_HSE06_MHz": [4.34, 2.09, 0.06], "quadrupole_coupling_eQVzz/h_MHz": {"HSE06": 1.87, "DD-PBE0": 1.87, "r²SCAN": 1.88, "PBEsol": 2.1, "PBEsol on the mesh": 2.1}, "η_in_HSE06": 0.47}, {"nucleus": "¹¹⁵In", "count": 2, "caution": "Some of these results are doubtful; see the notes after them.", "place_Å": "0.33 2.86 2.52", "from_the_nearest_atom_with_the_most_spin_Å": 3.82, "neighbours": "6 O at 2.12 to 2.25 Å", "spin_on_each_atom": {"HSE06": 0.0, "DD-PBE0": 0.0, "r²SCAN": 0.0, "PBEsol": 0.001, "PBEsol on the mesh": 0.002}, "isotropic_a_MHz": {"HSE06": 3.18, "DD-PBE0": 3.25, "r²SCAN": 3.87, "PBEsol": 12.8, "PBEsol on the mesh": 35.1}, "axial_b_MHz": {"HSE06": 0.35, "DD-PBE0": 0.35, "r²SCAN": 0.35, "PBEsol": 0.33, "PBEsol on the mesh": 0.33}, "principal_values_in_HSE06_MHz": [3.87, 3.12, 2.54], "quadrupole_coupling_eQVzz/h_MHz": {"HSE06": -109, "DD-PBE0": -109, "r²SCAN": -105, "PBEsol": -109, "PBEsol on the mesh": -109}, "η_in_HSE06": 0.79, "notes_on_the_results": {"caution": ["Between the one k-point and the mesh, PBEsol differs by over a third in this shell's largest hyperfine coupling, so every method is rough there."]}}], "agreement_between_methods": {"about": "Each is against HSE06. The overlap is 1 − Σ|s − s′|/Σ(|s| + |s′|) over all atoms, and is 1 where their spins are the same. The counts and the mean are over the shells above that have a principal value of 5 MHz or more in HSE06, and the mean is of the changes' sizes, in the principal value whose axis lies nearest to that of HSE06's largest. DD-PBE0 has nearly HSE06's share of exact exchange in this host, so their agreement is little test.", "DD-PBE0": {"overlap_of_the_atoms'_spins": 1.0, "shells_with_the_same_sign_of_a": "6 of 6", "same_strongest_shell": true, "mean_change_in_the_largest_principal_value_percent": 3}, "r²SCAN": {"overlap_of_the_atoms'_spins": 0.99, "shells_with_the_same_sign_of_a": "6 of 6", "same_strongest_shell": true, "mean_change_in_the_largest_principal_value_percent": 45}, "PBEsol": {"overlap_of_the_atoms'_spins": 0.84, "shells_with_the_same_sign_of_a": "6 of 6", "same_strongest_shell": false, "mean_change_in_the_largest_principal_value_percent": 170}}, "host_crystal": {"space_group": "Ia-3", "primitive_cell_Å": ["5.0785 5.0785 5.0785", "5.0785 -5.0785 -5.0785", "-5.0785 5.0785 -5.0785"], "supercell_matrix": [[-1, 1, 0], [-1, -1, -2], [-1, -2, -1]], "nearest_image_Å": 14.4}, "run_times": ["a rough start in PBEsol or PBEsol+U, an HSE06 relaxation, and the couplings in HSE06 and then in the three other methods, and in PBEsol on a mesh, in VASP (160 atoms): 35,845 s on 32 vCPUs (AMD EPYC)."]}